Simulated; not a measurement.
{"formula": "Sr3In4Al2", "space_group": "C2/m", "property": "orbital make-up of the electronic states", "method": {"name": "r²SCAN, with Löwdin's projections of the states", "program": "our DFT code", "known_error": "In our tests on 61 crystals, our DFT code and VASP agreed within 0.05 eV on a centre and 1 point on a share nine times in ten, but another choice of orbitals often changes a share by 10 to 60% of itself, and typically moves a centre by 0.1 eV, or by 0.3 for an early metal's d and 0.7 for a metal's p."}, "notes": ["Our DFT code projects the states on free atoms' orbitals, made orthogonal by Löwdin's method, and our own script averages over energy, so counts and shares are approximate.", "A shell's centre is the mean energy of the middle 80% of its filled states, over all its element's atoms, and its marks are the means around their 10% and 90% points. Its count includes its share of the bonds, so a formally empty shell has one too.", "Energies are from the Fermi level, and states are counted down to −17 eV. A shell may have gaps between its marks, so its centre is a mean and needn't be a level. Weight in a distant band can pull a mark far out, and the centre too.", "Densities of states are of both spins, and are converged to about 5%, except beside narrow peaks and in dips. Those at the Fermi level are averaged over about 0.1 eV, so beside a steep edge they take in its tail.", "The rest of the states lies in shells that aren't named, such as most elements' outer s, or in no orbital, as between the atoms. Most metals' empty p shells aren't projected on, so their neighbours' counts and shares take in part of that weight.", "The empty d shell of Sr is projected on for the shares, and not for the counts.", "The d shell of Sr is wide enough to take in part of the neighbours' states, so its weight at the Fermi level can be too high.", "These states are calculated without spin–orbit coupling, which would split In 5p."], "values": {"filled_shells": {"In 5s": {"electrons_per_atom": 1.2, "centre_eV": -5.9, "lower_mark_eV": -7.7, "upper_mark_eV": -2.7}, "In 5p": {"electrons_per_atom": 2.6, "centre_eV": -2.18, "lower_mark_eV": -5.7, "upper_mark_eV": -0.5}, "Al 3p": {"electrons_per_atom": 2.4, "centre_eV": -2.55, "lower_mark_eV": -6.4, "upper_mark_eV": -0.7}}, "states_at_the_fermi_level_per_eV_per_atom": 0.34, "mean_states_per_eV_per_atom_in_ranges_from_the_fermi_level": {"−1.5 to 0 eV": 0.49, "−0.3 to 0 eV": 0.36, "0 to 0.3 eV": 0.35, "0 to 1.5 eV": 0.46}, "shares_at_the_fermi_level_percent": {"In 5p": 44, "Sr 4d": 34, "Al 3p": 14, "In 5s": 3, "the rest": 6}, "states_at_the_fermi_level_per_eV_per_atom_of_its_element": {"Sr 4d": 0.34, "In 5s": 0.022, "In 5p": 0.33, "Al 3p": 0.21}}, "structure": {"cell": {"a": 11.857, "b": 4.881, "c": 9.475, "beta": 106.84}, "sites": [["Sr", "2a", 0, 0, 0], ["Sr", "4i", 0.3651, 0, 0.317], ["In", "4i", 0.1007, 0, 0.4265], ["In", "4i", 0.2817, 0, 0.9395], ["Al", "4i", 0.3337, 0, 0.6736]], "relaxed_in": "r²SCAN", "starting_structure": "a calculated one from the Alexandria database"}, "ground_state": {"method": "r²SCAN", "program": "our DFT code", "energy_above_hull_meV_per_atom": 43, "magnetic_order": "none"}, "notes_on_the_results": {"notes": ["Within 1.5 eV of the Fermi level the density of states, per eV and atom and averaged over about 0.1 eV, is highest (0.70) at +1.20 eV. Within 1.5 eV of the Fermi level it is lowest (0.33) at +0.05 eV.", "The remaining notes are on the crystal's structure and ground state.", "Another structure of this formula, one from the Materials Project in space group Cm, lies 23 meV per atom below the crystal."]}, "run_times": {"this_property": ["Our DFT code, r²SCAN single point with density of states, 2 runs (9 atoms, 256 k-points, 1,800-point k-mesh for the density of states): 36 to 49 s each on 16 vCPUs (AMD EPYC).", "Of these, the runs added for the analysis of the shells (methods run: r²SCAN) used 9.6 vCPU-minutes.", "Of these, the runs added for the analysis of the Fermi level (methods run: r²SCAN) used 13 vCPU-minutes.", "A calculation may also rest on runs that weren't added for it."]}}